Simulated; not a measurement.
{"formula": "ZnIn2Te3Se", "space_group": "P1", "property": "point defect", "of": {"defect": "interstitial H"}, "method": {"name": "HSE06 supercell at one k-point, with the atoms held where r²SCAN+rVV10 left them after a search in PBEsol, and corrected for its size", "program": "VASP 6.6.1, with our DFT code for the band gap and the permittivities, and pydefect 0.10.1 for the correction", "known_error": "Hydrogen's levels were 0.09 eV from measured ones on average in eight semiconductors."}, "notes": ["Charges from +1 to −3 were calculated, in a supercell of 49 atoms whose images lie 11.3 Å apart. There, at one mean-value k-point, away from Γ, VASP relaxed 16 defect structures with PBEsol, and then, with r²SCAN+rVV10, the best at each charge that the defect held. A relaxation stops, often at its first step in the second functional, once it is predicted to gain under 4 meV more in the first or 8 meV in the second, and that gain is counted. One that runs out of steps may have up to 50 meV left. The size correction (after Kumagai and Oba) uses a static permittivity of 11.1 to 11.8 by axis.", "Only its likeliest places were calculated, so a lower one may have been missed. Only the nearest neighbours are listed, so longer bonds may be left out.", "The remaining notes are on the crystal's structure and ground state.", "The gap in r²SCAN+rVV10 is typically 20 to 30% too narrow, by our tests.", "With spin–orbit coupling a gap in r²SCAN+rVV10 is usually too narrow, so it needn't be nearer the real one than the gap without."], "structure": {"cell": {"a": 6.047, "b": 6.06, "c": 7.409, "alpha": 65.96, "beta": 65.98, "gamma": 89.43}, "sites": [["Zn", "1a", 0, 0, 0], ["In", "1a", 0.2355, 0.7572, 0.4841], ["In", "1a", 0.4818, 0.5195, 0.9975], ["Te", "1a", 0.393, 0.3567, 0.7263], ["Te", "1a", 0.6425, 0.1416, 0.2621], ["Te", "1a", 0.8585, 0.9348, 0.7283], ["Se", "1a", 0.0877, 0.6283, 0.247]], "relaxed_in": "r²SCAN+rVV10", "starting_structure": "a calculated one from the Open Quantum Materials Database"}, "values": {"host_band_gap_eV": 1.64, "stable_charges": [1, -1], "transition_levels": [{"charges": "+1/-1", "above_valence_band_eV": 1.3, "below_conduction_band_eV": 0.34}]}, "ground_state": {"method": "r²SCAN+rVV10", "program": "our DFT code", "energy_above_hull_meV_per_atom": 9, "magnetic_order": "none"}, "notes_on_the_results": {"notes": ["VASP then ran HSE06 on four of the defect's structures and on the perfect cell, with the atoms held. Those are the states that were stable in r²SCAN or might become so, and the hybrid hasn't tested any other charge. The valence-band top is the perfect cell's highest level, moved by r²SCAN's step from its k-point to the true top, and the gap of 1.6 eV is HSE06's by our DFT code. These values leave out spin–orbit coupling, which narrows the ground state's gap by 0.21 eV.", "As the Fermi level rises through the gap, the defect's charge goes from +1 to −1. (+1/−1) lies 1.30 eV above the valence-band top and 0.34 eV below the conduction-band bottom. It takes more than one electron at once (negative U), and there the charge 0 lies 0.33 eV higher by a hydrogen-like estimate.", "Counting from the valence-band top, the study from r²SCAN+rVV10's energies, in the same gap, has (+1/−1) at 1.14 eV.", "At a charge of +1, it has 1 Se at 1.50 Å. At a charge of −1, it has 2 In at 1.93 to 1.97 Å."]}, "run_times": {"this_property": ["Our DFT code, r²SCAN single point, 2 runs (7 atoms): 15 s (48 k-points) and 35 s (180 k-points) on 4 vCPUs (AMD EPYC).", "Our DFT code, r²SCAN single point with band energies (7 atoms, 48 k-points, bands at 196 k-points): 14 s on 16 vCPUs (AMD EPYC).", "Our DFT code, r²SCAN single point with band energies (7 atoms, 48 k-points, bands at 22 k-points): 16 s on 4 vCPUs (AMD EPYC).", "Our DFT code, HSE06 single point with band energies (7 atoms, 100 k-points, bands at 3 k-points): 2.4 min on 32 vCPUs (Intel Xeon).", "Our DFT code, r²SCAN single point with band energies (7 atoms, 100 k-points, bands at 4 k-points): 20 s on 4 vCPUs (Intel Xeon).", "Our DFT code, r²SCAN DFPT Γ-point phonons, permittivity and Born charges with their ground state (7 atoms, 120 k-points, 448-point k-mesh for the density and further k-points of its own for the field's response): 4.7 min on 16 vCPUs (Intel Xeon).", "pydefect, finite-size charge corrections, 22 runs: 2 to 3 s each on 4 vCPUs (Intel Xeon), summing to 47 s.", "Its runs, timed or not, include those on the perfect crystal, and the semilocal search for the defect's structures."]}}